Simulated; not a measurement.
{"material": "amorphous Mg₀.₈Ta₀.₂O₁.₃ on SiGe₃", "family": "amorphous insulators on silicon, germanium and other cubic channels", "design": {"channel": "SiGe3", "host": "Mg", "guest": "Ta", "share": 0.2, "nitrogen": 0}, "what": "one periodic stack of amorphous Mg₀.₈Ta₀.₂O₁.₃ and SiGe₃(001), with two interfaces", "formula": "Mg48Ta12Ge64O94Si24", "method": "A stack is periodic, with two abrupt interfaces on SiGe₃(001), and has no native oxide, interlayer, hydrogen or fixed charge. The insulator has just enough extra anions to take the electrons of the faces' cut bonds. The channel is an unstrained, ordered cell of eight atoms, and not a random alloy. The insulator was melted and quenched between the faces by the learned potential PET-MAD, with every mass set to 25 u, under restraints that keep the channel whole, its back bonds free of anions, the anions apart and the film unpolarised. Then r²SCAN relaxed it for up to about eight steps at one k-point, with the channel's inner planes held, and lined up the two sides by the potentials at their atoms. The insulator's edges are medians over 6 cells of the glass alone, which PET-MAD quenched and r²SCAN relaxed. They are from PBE0 with 1/ε∞ of exact exchange, in one snapshot of PET-MAD's zero-point and 300 K vibrations. The channel's edges are HSE06's at r²SCAN's lattice, with the valence edge raised as spin–orbit coupling raises r²SCAN's. The code is our DFT code, but for the channel's lattice and spin–orbit shift and the glass's ε∞, which are VASP's.", "check_against_measurements": {"summary": "This method failed its check, against internal photoemission from one group on 12 channels and photoemission from seven groups on silicon. Between channels, a change in the insulator's conduction edge over the channel's valence edge was 0.68 eV off (root mean square), where 0.5 was allowed and predicting no change gives 0.70. A change of insulator was 0.69 eV off for electrons, against 0.64, and 0.87 for holes, against 0.92. Without silica, both were about twice as far off as predicting no change. Against internal photoemission, the conduction edges of insulators other than silica lay 0.5 eV too low on silicon, on average, and 0.5 eV too high on germanium. Barriers for holes were 0.7 eV too high on average, and Al₂O₃'s and HfO₂'s on silicon 0.9 to 2.3 eV too high. Nine of the alloy channels weren't compared, SiGe among them. The channel's gap, which the barrier for electrons subtracts, is unchecked, as are the density, the permittivity and the bonds.", "properties": {}}, "caveats": ["The potential feels no long-range field, and it sets where the ions near the interface end up, and so the interface's dipole. Melting eight pairs again in r²SCAN moved their mean barriers by up to 0.7 eV, and the standard errors leave that out.", "A stack has a gap if r²SCAN gives it over 0.3 eV at its one k-point. The others are averaged in, and the mean is unsound if they are the majority.", "By our own rule, a cell is partly crystallised if its cations' strongest Bragg peak is over half a perfect crystal's. Glassy ones have 0.15 to 0.4 of it, and some lie between.", "The hybrid's gaps of these glasses can miss those of real films by about 2 eV either way. Silica's is 9.9 eV against a measured 8.9 (Afanas'ev and Stesmans, 2000)."], "this_stack": {"electron_barrier_ev": 2.193, "hole_barrier_ev": 3.128, "r2scan_gap_at_one_k_point_ev": 1.249}, "mean_of_all_stacks": {"electron_barrier_ev": 2.367, "hole_barrier_ev": 2.953, "percent_with_a_gap": 100.0}, "partly_crystallised": false, "strongest_bragg_peak_of_the_cations": 0.196, "mean_atom_of_the_channel_faces": {"bonds_to_insulator_anions": 2.062, "bonds_to_insulator_cations": 0.375, "bonds_along_the_face": 0.0, "share_with_under_four_bonds": 0.0}, "largest_force_left_ev_angstrom": 0.066, "quench_ps": 14.1, "structure_from_learned_potential": {"lattice_angstrom": [[11.229, 0.0, 0.0], [0.0, 11.229, 0.0], [0.0, 0.0, 31.433]], "sites_fractional": [["Ge", 0.0191, 0.0306, 0.4427], ["Ge", 0.2421, 0.2414, 0.4433], ["Ge", 0.0108, 0.5278, 0.4546], ["Ge", 0.2366, 0.7424, 0.4405], ["Ge", 0.4978, 0.0168, 0.4391], ["Ge", 0.7294, 0.2159, 0.4518], ["Ge", 0.525, 0.5304, 0.4509], ["Ge", 0.721, 0.7594, 0.4458], ["Ge", 0.3694, 0.1327, 0.395], ["Ge", 0.3747, 0.6173, 0.4012], ["Ge", 0.8673, 0.128, 0.3993], ["Ge", 0.8668, 0.6306, 0.4067], ["Si", 0.1221, 0.3883, 0.4063], ["Si", 0.1273, 0.8861, 0.4], ["Si", 0.6347, 0.3781, 0.4087], ["Si", 0.617, 0.8821, 0.3969], ["Si", 0.2496, 0.0002, 0.3553], ["Si", 0.2471, 0.4959, 0.3583], ["Si", 0.7494, 0.9984, 0.3561], ["Si", 0.7513, 0.4995, 0.3609], ["Ge", 0.0022, 0.258, 0.3593], ["Ge", 0.9985, 0.7526, 0.3598], ["Ge", 0.5079, 0.2616, 0.3588], ["Ge", 0.4969, 0.7488, 0.3567], ["Ge", 0.1264, 0.1236, 0.3126], ["Ge", 0.3736, 0.3764, 0.3126], ["Ge", 0.1264, 0.6236, 0.3126], ["Ge", 0.3736, 0.8764, 0.3126], ["Ge", 0.6264, 0.1236, 0.3126], ["Ge", 0.8736, 0.3764, 0.3126], ["Ge", 0.6264, 0.6236, 0.3126], ["Ge", 0.8736, 0.8764, 0.3126], ["Ge", 0.0014, 0.9986, 0.2669], ["Ge", 0.2486, 0.2514, 0.2669], ["Ge", 0.0014, 0.4986, 0.2669], ["Ge", 0.2486, 0.7514, 0.2669], ["Ge", 0.5014, 0.9986, 0.2669], ["Ge", 0.7486, 0.2514, 0.2669], ["Ge", 0.5014, 0.4986, 0.2669], ["Ge", 0.7486, 0.7514, 0.2669], ["Ge", 0.3736, 0.1236, 0.2223], ["Ge", 0.3736, 0.6236, 0.2223], ["Ge", 0.8736, 0.1236, 0.2223], ["Ge", 0.8736, 0.6236, 0.2223], ["Si", 0.1264, 0.3764, 0.2223], ["Si", 0.1264, 0.8764, 0.2223], ["Si", 0.6264, 0.3764, 0.2223], ["Si", 0.6264, 0.8764, 0.2223], ["Si", 0.2486, 0.9986, 0.1786], ["Si", 0.2486, 0.4986, 0.1786], ["Si", 0.7486, 0.9986, 0.1786], ["Si", 0.7486, 0.4986, 0.1786], ["Ge", 0.0014, 0.2514, 0.1786], ["Ge", 0.0014, 0.7514, 0.1786], ["Ge", 0.5014, 0.2514, 0.1786], ["Ge", 0.5014, 0.7514, 0.1786], ["Ge", 0.1264, 0.1236, 0.134], ["Ge", 0.3736, 0.3764, 0.134], ["Ge", 0.1264, 0.6236, 0.134], ["Ge", 0.3736, 0.8764, 0.134], ["Ge", 0.6264, 0.1236, 0.134], ["Ge", 0.8736, 0.3764, 0.134], ["Ge", 0.6264, 0.6236, 0.134], ["Ge", 0.8736, 0.8764, 0.134], ["Ge", 0.0, 0.0001, 0.0851], ["Ge", 0.2478, 0.2521, 0.0884], ["Ge", 0.9934, 0.5076, 0.0903], ["Ge", 0.2469, 0.7559, 0.087], ["Ge", 0.5001, 0.9987, 0.0852], ["Ge", 0.7501, 0.2502, 0.0884], ["Ge", 0.5037, 0.4999, 0.0855], ["Ge", 0.7486, 0.7519, 0.0864], ["Ge", 0.3623, 0.1226, 0.0411], ["Ge", 0.3709, 0.6267, 0.0417], ["Ge", 0.8677, 0.1247, 0.0401], ["Ge", 0.8468, 0.5995, 0.0433], ["Si", 0.1317, 0.3943, 0.0497], ["Si", 0.1257, 0.8788, 0.0389], ["Si", 0.6374, 0.3763, 0.0418], ["Si", 0.6349, 0.8816, 0.0382], ["Si", 0.2723, 0.9768, 0.9927], ["Si", 0.2184, 0.5325, 0.0], ["Si", 0.713, 0.0409, 0.9926], ["Si", 0.7681, 0.4048, 0.9819], ["Ge", 0.009, 0.2704, 0.0078], ["Ge", 0.9912, 0.7269, 0.0078], ["Ge", 0.5062, 0.2436, 0.0013], ["Ge", 0.4916, 0.7609, 0.996], ["Mg", 0.8088, 0.0313, 0.6049], ["Ta", 0.6524, 0.039, 0.6879], ["O", 0.9803, 0.5325, 0.9024], ["O", 0.8276, 0.9309, 0.8573], ["O", 0.3063, 0.7006, 0.5674], ["O", 0.8858, 0.3885, 0.8145], ["Mg", 0.3183, 0.7668, 0.7642], ["O", 0.5933, 0.7765, 0.559], ["O", 0.4648, 0.7216, 0.7367], ["Mg", 0.2397, 0.5565, 0.6992], ["O", 0.2882, 0.3821, 0.5831], ["O", 0.3739, 0.1873, 0.8382], ["O", 0.1422, 0.5248, 0.6466], ["O", 0.2445, 0.7186, 0.914], ["O", 0.8762, 0.1485, 0.7888], ["O", 0.5147, 0.563, 0.5898], ["Mg", 0.7035, 0.1275, 0.7716], ["Mg", 0.5608, 0.9308, 0.5942], ["O", 0.5773, 0.2906, 0.7858], ["O", 0.0575, 0.2921, 0.6579], ["Mg", 0.6516, 0.9313, 0.8552], ["Mg", 0.2813, 0.3125, 0.9409], ["O", 0.8413, 0.4243, 0.6971], ["Ta", 0.968, 0.2388, 0.826], ["O", 0.1106, 0.6254, 0.9861], ["O", 0.7651, 0.0314, 0.9442], ["O", 0.5891, 0.0466, 0.8145], ["O", 0.3364, 0.3841, 0.783], ["Ta", 0.0541, 0.6993, 0.7562], ["Mg", 0.584, 0.8371, 0.7617], ["Mg", 0.3621, 0.577, 0.9074], ["O", 0.9771, 0.0027, 0.4947], ["O", 0.4718, 0.5031, 0.5045], ["Mg", 0.1057, 0.4179, 0.5471], ["Mg", 0.7512, 0.6759, 0.7979], ["O", 0.3031, 0.456, 0.8663], ["Mg", 0.5468, 0.2032, 0.8383], ["Mg", 0.2944, 0.0185, 0.612], ["O", 0.3752, 0.8739, 0.9787], ["O", 0.6677, 0.0472, 0.5612], ["O", 0.3022, 0.7637, 0.4909], ["O", 0.715, 0.7403, 0.7409], ["O", 0.6814, 0.1908, 0.7104], ["O", 0.8006, 0.2103, 0.6091], ["O", 0.2685, 0.4802, 0.9555], ["O", 0.0475, 0.5504, 0.7282], ["Mg", 0.4676, 0.6654, 0.5392], ["O", 0.7109, 0.77, 0.9122], ["O", 0.2497, 0.0132, 0.9431], ["O", 0.114, 0.6527, 0.4633], ["Mg", 0.4367, 0.2158, 0.6564], ["O", 0.4992, 0.2623, 0.5482], ["Ta", 0.9633, 0.2517, 0.6077], ["O", 0.3261, 0.2554, 0.4912], ["Mg", 0.866, 0.482, 0.7538], ["Ta", 0.9917, 0.9255, 0.8533], ["Ta", 0.2663, 0.3202, 0.8379], ["O", 0.769, 0.8479, 0.4878], ["Ta", 0.375, 0.3735, 0.5322], ["O", 0.1154, 0.7998, 0.6284], ["Mg", 0.0756, 0.6738, 0.9234], ["Ta", 0.5957, 0.6832, 0.88], ["O", 0.9773, 0.8121, 0.7166], ["O", 0.7176, 0.2881, 0.9571], ["O", 0.6343, 0.5846, 0.6635], ["Mg", 0.4747, 0.4809, 0.6513], ["Mg", 0.6134, 0.6005, 0.7279], ["O", 0.4176, 0.992, 0.5707], ["O", 0.2374, 0.4655, 0.509], ["Mg", 0.209, 0.7477, 0.8527], ["O", 0.2007, 0.7291, 0.719], ["Mg", 0.7707, 0.193, 0.91], ["Mg", 0.4223, 0.7855, 0.6774], ["O", 0.1028, 0.034, 0.723], ["O", 0.4224, 0.7275, 0.8668], ["O", 0.3065, 0.9272, 0.6704], ["Mg", 0.9885, 0.4593, 0.6695], ["Mg", 0.9208, 0.5454, 0.845], ["Mg", 0.3694, 0.0166, 0.7197], ["O", 0.5593, 0.0852, 0.6401], ["Ta", 0.6284, 0.6661, 0.6117], ["O", 0.5337, 0.5285, 0.8913], ["O", 0.4953, 0.9464, 0.8889], ["O", 0.6145, 0.6539, 0.4685], ["Mg", 0.0993, 0.1007, 0.5255], ["Mg", 0.226, 0.3499, 0.6415], ["Mg", 0.1193, 0.1327, 0.6719], ["Mg", 0.9195, 0.5592, 0.5651], ["O", 0.338, 0.6424, 0.652], ["O", 0.764, 0.9456, 0.6559], ["Mg", 0.162, 0.0057, 0.783], ["Mg", 0.8083, 0.0197, 0.516], ["O", 0.5482, 0.4372, 0.716], ["Mg", 0.5138, 0.0896, 0.5282], ["Mg", 0.7646, 0.7962, 0.5467], ["Ta", 0.3663, 0.8557, 0.9099], ["Mg", 0.6889, 0.3584, 0.6824], ["O", 0.5605, 0.8035, 0.6391], ["O", 0.5862, 0.1076, 0.9899], ["O", 0.6029, 0.1183, 0.464], ["O", 0.0709, 0.082, 0.8346], ["O", 0.2712, 0.1722, 0.6425], ["Mg", 0.8073, 0.8323, 0.7034], ["Ta", 0.4537, 0.3309, 0.7455], ["Mg", 0.9411, 0.9942, 0.7491], ["O", 0.0024, 0.079, 0.624], ["Mg", 0.2029, 0.6349, 0.5195], ["O", 0.1006, 0.2435, 0.9615], ["Mg", 0.8484, 0.8877, 0.9261], ["O", 0.7465, 0.589, 0.8603], ["Ta", 0.2019, 0.662, 0.6138], ["O", 0.7225, 0.512, 0.9522], ["O", 0.0547, 0.2458, 0.5569], ["Mg", 0.5977, 0.3868, 0.9204], ["O", 0.9711, 0.4897, 0.5068], ["O", 0.5354, 0.9565, 0.7185], ["O", 0.1358, 0.1347, 0.463], ["O", 0.4878, 0.724, 0.9393], ["O", 0.4195, 0.1844, 0.7197], ["O", 0.7043, 0.5213, 0.7761], ["O", 0.1852, 0.6933, 0.7968], ["O", 0.7698, 0.9845, 0.7372], ["O", 0.3361, 0.4042, 0.6881], ["Mg", 0.8247, 0.6223, 0.9229], ["Mg", 0.1202, 0.1107, 0.9146], ["Mg", 0.4028, 0.005, 0.8305], ["O", 0.0293, 0.8892, 0.7923], ["O", 0.456, 0.3012, 0.9512], ["O", 0.9458, 0.4203, 0.6009], ["O", 0.0944, 0.6004, 0.5683], ["O", 0.0365, 0.7692, 0.8689], ["Mg", 0.0369, 0.9229, 0.5902], ["O", 0.9293, 0.2405, 0.8851], ["O", 0.8055, 0.1969, 0.4983], ["O", 0.9331, 0.7506, 0.954], ["Mg", 0.1421, 0.8699, 0.688], ["O", 0.916, 0.3841, 0.9791], ["O", 0.8771, 0.9163, 0.5668], ["Mg", 0.6251, 0.2206, 0.5935], ["O", 0.6235, 0.7747, 0.8262], ["O", 0.3249, 0.9478, 0.7761], ["Mg", 0.0138, 0.3674, 0.9217], ["O", 0.561, 0.3289, 0.6383], ["O", 0.7853, 0.6542, 0.5842], ["O", 0.0051, 0.9819, 0.9103], ["O", 0.1889, 0.2623, 0.8901], ["Mg", 0.3183, 0.907, 0.5298], ["O", 0.4265, 0.9821, 0.4862], ["O", 0.6619, 0.2889, 0.8714], ["O", 0.178, 0.9808, 0.5603], ["O", 0.1152, 0.3066, 0.808], ["O", 0.2705, 0.913, 0.8634], ["Mg", 0.694, 0.4145, 0.8241], ["O", 0.9261, 0.64, 0.7927]]}, "structure_after_r2scan": {"lattice_angstrom": [[11.229, 0.0, 0.0], [0.0, 11.229, 0.0], [0.0, 0.0, 31.433]], "sites_fractional": [["Ge", 0.0195, 0.0255, 0.4406], ["Ge", 0.2454, 0.2354, 0.4461], ["Ge", 0.0105, 0.524, 0.4514], ["Ge", 0.2357, 0.7369, 0.4414], ["Ge", 0.5014, 0.0121, 0.4395], ["Ge", 0.7319, 0.2116, 0.4523], ["Ge", 0.5216, 0.5266, 0.4501], ["Ge", 0.7177, 0.7529, 0.4474], ["Ge", 0.3711, 0.1294, 0.3966], ["Ge", 0.3736, 0.6172, 0.4007], ["Ge", 0.8666, 0.1253, 0.3989], ["Ge", 0.8647, 0.6291, 0.4067], ["Si", 0.1244, 0.3817, 0.4069], ["Si", 0.1283, 0.8813, 0.4], ["Si", 0.6345, 0.3752, 0.4098], ["Si", 0.6187, 0.8777, 0.398], ["Si", 0.2498, 0.9993, 0.3554], ["Si", 0.2465, 0.4939, 0.3581], ["Si", 0.7484, 0.996, 0.3558], ["Si", 0.7499, 0.4979, 0.3605], ["Ge", 0.0024, 0.2556, 0.3589], ["Ge", 0.9975, 0.7509, 0.3593], ["Ge", 0.5072, 0.2598, 0.3589], ["Ge", 0.4976, 0.7483, 0.3563], ["Ge", 0.1264, 0.1236, 0.3126], ["Ge", 0.3736, 0.3764, 0.3126], ["Ge", 0.1264, 0.6236, 0.3126], ["Ge", 0.3736, 0.8764, 0.3126], ["Ge", 0.6264, 0.1236, 0.3126], ["Ge", 0.8736, 0.3764, 0.3126], ["Ge", 0.6264, 0.6236, 0.3126], ["Ge", 0.8736, 0.8764, 0.3126], ["Ge", 0.0014, 0.9986, 0.2669], ["Ge", 0.2486, 0.2514, 0.2669], ["Ge", 0.0014, 0.4986, 0.2669], ["Ge", 0.2486, 0.7514, 0.2669], ["Ge", 0.5014, 0.9986, 0.2669], ["Ge", 0.7486, 0.2514, 0.2669], ["Ge", 0.5014, 0.4986, 0.2669], ["Ge", 0.7486, 0.7514, 0.2669], ["Ge", 0.3736, 0.1236, 0.2223], ["Ge", 0.3736, 0.6236, 0.2223], ["Ge", 0.8736, 0.1236, 0.2223], ["Ge", 0.8736, 0.6236, 0.2223], ["Si", 0.1264, 0.3764, 0.2223], ["Si", 0.1264, 0.8764, 0.2223], ["Si", 0.6264, 0.3764, 0.2223], ["Si", 0.6264, 0.8764, 0.2223], ["Si", 0.2486, 0.9986, 0.1786], ["Si", 0.2486, 0.4986, 0.1786], ["Si", 0.7486, 0.9986, 0.1786], ["Si", 0.7486, 0.4986, 0.1786], ["Ge", 0.0014, 0.2514, 0.1786], ["Ge", 0.0014, 0.7514, 0.1786], ["Ge", 0.5014, 0.2514, 0.1786], ["Ge", 0.5014, 0.7514, 0.1786], ["Ge", 0.1264, 0.1236, 0.134], ["Ge", 0.3736, 0.3764, 0.134], ["Ge", 0.1264, 0.6236, 0.134], ["Ge", 0.3736, 0.8764, 0.134], ["Ge", 0.6264, 0.1236, 0.134], ["Ge", 0.8736, 0.3764, 0.134], ["Ge", 0.6264, 0.6236, 0.134], ["Ge", 0.8736, 0.8764, 0.134], ["Ge", 0.0009, 0.9978, 0.0859], ["Ge", 0.2505, 0.249, 0.0888], ["Ge", 0.9958, 0.5049, 0.0902], ["Ge", 0.2486, 0.7532, 0.0874], ["Ge", 0.501, 0.9972, 0.0852], ["Ge", 0.7503, 0.2483, 0.0892], ["Ge", 0.5057, 0.497, 0.0863], ["Ge", 0.7515, 0.7498, 0.087], ["Ge", 0.3637, 0.1207, 0.0403], ["Ge", 0.3712, 0.6204, 0.0426], ["Ge", 0.8652, 0.12, 0.0413], ["Ge", 0.8458, 0.5954, 0.0433], ["Si", 0.1308, 0.3859, 0.0497], ["Si", 0.1248, 0.8739, 0.0392], ["Si", 0.6378, 0.3726, 0.0424], ["Si", 0.6357, 0.8764, 0.0387], ["Si", 0.2738, 0.97, 0.9947], ["Si", 0.2194, 0.5238, 0.0013], ["Si", 0.7141, 0.0351, 0.9935], ["Si", 0.7683, 0.3997, 0.983], ["Ge", 0.0018, 0.2641, 0.0095], ["Ge", 0.9933, 0.719, 0.0087], ["Ge", 0.5102, 0.2398, 0.001], ["Ge", 0.4914, 0.7551, 0.9982], ["Mg", 0.8201, 0.0178, 0.6056], ["Ta", 0.6696, 0.0225, 0.6889], ["O", 0.9842, 0.5193, 0.9035], ["O", 0.834, 0.9174, 0.8578], ["O", 0.3247, 0.679, 0.5674], ["O", 0.8911, 0.3745, 0.8144], ["Mg", 0.3307, 0.7498, 0.7662], ["O", 0.6107, 0.7683, 0.5612], ["O", 0.475, 0.706, 0.7372], ["Mg", 0.2517, 0.5497, 0.6991], ["O", 0.3496, 0.3876, 0.5947], ["O", 0.3729, 0.1661, 0.8394], ["O", 0.1532, 0.5144, 0.6459], ["O", 0.2486, 0.7092, 0.9156], ["O", 0.8796, 0.1354, 0.79], ["O", 0.5439, 0.5506, 0.5864], ["Mg", 0.7059, 0.1145, 0.772], ["Mg", 0.5717, 0.9192, 0.5961], ["O", 0.5812, 0.2725, 0.7842], ["O", 0.0713, 0.2827, 0.6578], ["Mg", 0.6585, 0.9199, 0.8564], ["Mg", 0.3069, 0.3253, 0.9304], ["O", 0.8539, 0.4123, 0.6974], ["Ta", 0.9733, 0.2249, 0.8266], ["O", 0.1127, 0.6175, 0.9876], ["O", 0.7683, 0.0235, 0.9455], ["O", 0.5933, 0.0334, 0.8165], ["O", 0.3464, 0.369, 0.7872], ["Ta", 0.0655, 0.6858, 0.758], ["Mg", 0.5938, 0.8204, 0.7616], ["Mg", 0.3713, 0.5724, 0.9086], ["O", 0.9783, 0.9879, 0.4919], ["O", 0.465, 0.4922, 0.5037], ["Mg", 0.0728, 0.3751, 0.5358], ["Mg", 0.7587, 0.6631, 0.7991], ["O", 0.328, 0.4228, 0.874], ["Mg", 0.547, 0.1912, 0.8371], ["Mg", 0.3015, 0.0034, 0.6123], ["O", 0.378, 0.8687, 0.9818], ["O", 0.6788, 0.0383, 0.5618], ["O", 0.3004, 0.754, 0.4918], ["O", 0.7252, 0.7249, 0.7415], ["O", 0.6976, 0.1752, 0.7096], ["O", 0.8168, 0.1966, 0.6106], ["O", 0.2735, 0.4761, 0.957], ["O", 0.0598, 0.5373, 0.7291], ["Mg", 0.4891, 0.6549, 0.5389], ["O", 0.7113, 0.7669, 0.9133], ["O", 0.2513, 0.0007, 0.9446], ["O", 0.1232, 0.6353, 0.4638], ["Mg", 0.4536, 0.1919, 0.6543], ["O", 0.508, 0.2481, 0.5478], ["Ta", 0.9795, 0.2325, 0.608], ["O", 0.3284, 0.2455, 0.4943], ["Mg", 0.8761, 0.4712, 0.7543], ["Ta", 0.9984, 0.9138, 0.8543], ["Ta", 0.273, 0.302, 0.8388], ["O", 0.7708, 0.8392, 0.489], ["Ta", 0.3856, 0.3643, 0.5366], ["O", 0.1368, 0.7916, 0.6311], ["Mg", 0.079, 0.6617, 0.9241], ["Ta", 0.6008, 0.6773, 0.8805], ["O", 0.99, 0.7981, 0.7184], ["O", 0.7255, 0.2819, 0.9568], ["O", 0.6467, 0.5656, 0.663], ["Mg", 0.4799, 0.4636, 0.639], ["Mg", 0.6219, 0.585, 0.7275], ["O", 0.428, 0.9778, 0.5719], ["O", 0.23, 0.4374, 0.5223], ["Mg", 0.2148, 0.7392, 0.8537], ["O", 0.2132, 0.7175, 0.721], ["Mg", 0.7717, 0.1827, 0.91], ["Mg", 0.4332, 0.7693, 0.6777], ["O", 0.1159, 0.0224, 0.7248], ["O", 0.4246, 0.718, 0.8682], ["O", 0.3216, 0.916, 0.6719], ["Mg", 0.0064, 0.4463, 0.674], ["Mg", 0.9213, 0.5295, 0.8459], ["Mg", 0.3847, 0.002, 0.7217], ["O", 0.5763, 0.066, 0.6403], ["Ta", 0.6476, 0.6559, 0.6132], ["O", 0.5414, 0.5241, 0.8925], ["O", 0.4993, 0.9312, 0.8907], ["O", 0.6063, 0.6506, 0.4711], ["Mg", 0.1065, 0.0705, 0.5238], ["Mg", 0.2415, 0.3401, 0.6429], ["Mg", 0.1348, 0.1222, 0.6738], ["Mg", 0.9364, 0.5538, 0.566], ["O", 0.353, 0.6258, 0.6518], ["O", 0.7816, 0.9291, 0.6566], ["Mg", 0.1739, 0.9929, 0.7847], ["Mg", 0.8142, 0.0144, 0.5158], ["O", 0.5607, 0.4205, 0.7175], ["Mg", 0.5223, 0.0762, 0.5288], ["Mg", 0.781, 0.7891, 0.548], ["Ta", 0.3667, 0.8483, 0.9122], ["Mg", 0.6982, 0.3476, 0.6829], ["O", 0.5751, 0.7897, 0.6415], ["O", 0.5883, 0.1027, 0.9898], ["O", 0.6074, 0.112, 0.465], ["O", 0.0757, 0.0699, 0.8346], ["O", 0.2838, 0.1615, 0.6416], ["Mg", 0.821, 0.8152, 0.7045], ["Ta", 0.4507, 0.3224, 0.7423], ["Mg", 0.9532, 0.9803, 0.7501], ["O", 0.021, 0.0647, 0.6264], ["Mg", 0.2104, 0.6157, 0.521], ["O", 0.0778, 0.2241, 0.9625], ["Mg", 0.8524, 0.8804, 0.9269], ["O", 0.7555, 0.5892, 0.862], ["Ta", 0.2141, 0.6514, 0.613], ["O", 0.7245, 0.5062, 0.9526], ["O", 0.0611, 0.21, 0.5554], ["Mg", 0.6081, 0.381, 0.9186], ["O", 0.9682, 0.4847, 0.5037], ["O", 0.5502, 0.9467, 0.7211], ["O", 0.1355, 0.1279, 0.463], ["O", 0.4879, 0.716, 0.9421], ["O", 0.429, 0.1712, 0.7183], ["O", 0.7143, 0.5087, 0.7765], ["O", 0.1966, 0.6751, 0.7988], ["O", 0.7825, 0.9684, 0.7382], ["O", 0.3379, 0.3913, 0.6951], ["Mg", 0.8285, 0.615, 0.9232], ["Mg", 0.1219, 0.1018, 0.9183], ["Mg", 0.412, 0.9862, 0.8318], ["O", 0.0434, 0.874, 0.7938], ["O", 0.4691, 0.2984, 0.9503], ["O", 0.9705, 0.398, 0.5909], ["O", 0.0964, 0.6205, 0.5688], ["O", 0.0434, 0.7578, 0.8703], ["Mg", 0.0497, 0.9053, 0.5921], ["O", 0.9287, 0.2286, 0.8848], ["O", 0.8096, 0.1934, 0.4987], ["O", 0.9364, 0.741, 0.9545], ["Mg", 0.1572, 0.8588, 0.6901], ["O", 0.9158, 0.3848, 0.9827], ["O", 0.8926, 0.911, 0.5663], ["Mg", 0.6408, 0.2064, 0.5928], ["O", 0.6264, 0.765, 0.8261], ["O", 0.3356, 0.9303, 0.7775], ["Mg", 0.0125, 0.3529, 0.923], ["O", 0.5735, 0.3116, 0.6382], ["O", 0.8059, 0.6497, 0.5874], ["O", 0.0089, 0.9717, 0.9108], ["O", 0.188, 0.2504, 0.8918], ["Mg", 0.3293, 0.8922, 0.5305], ["O", 0.4341, 0.9706, 0.4868], ["O", 0.6638, 0.2769, 0.8704], ["O", 0.1884, 0.9602, 0.5604], ["O", 0.1213, 0.2955, 0.8093], ["O", 0.2731, 0.904, 0.8651], ["Mg", 0.6962, 0.385, 0.8176], ["O", 0.9358, 0.6254, 0.7934]]}, "definitions": "The barrier for holes is the channel's valence edge less the insulator's, and that for electrons is the insulator's conduction edge less the channel's. By our own rule, the glass's valence edge passes over one filled level for every 20 anions, which in oxides usually puts it 0.2 to 0.7 eV under the highest, and with nitrogen can put it further. Its conduction edge passes over up to as many empty levels that are spread over fewer than ten atoms.", "run_times": ["r²SCAN and HSE06 on the channel's crystal in our DFT code (8 atoms): 227 s on 16 vCPUs (AMD EPYC).", "melt, quench and vibrations of the glass with PET-MAD, 6 runs (115 atoms): 1,229 to 3,295 s each on 4 vCPUs (AMD EPYC, Intel Xeon).", "r²SCAN relaxation of the glass in our DFT code, 6 runs (115 atoms): 214 to 335 s each on 16 vCPUs (AMD EPYC, Intel Xeon).", "levels of the glass in our DFT code, once with HSE06 and twice with dielectric-dependent PBE0, 6 runs (115 atoms): 270 to 458 s each on 16 vCPUs (AMD EPYC, Intel Xeon).", "melt and quench of the insulator on the channel with PET-MAD, 10 runs (242 atoms): 1,206 to 2,637 s each on 16 vCPUs (AMD EPYC).", "r²SCAN relaxation of the stack in our DFT code, 10 runs (242 atoms): 223 to 637 s each on 16 vCPUs (AMD EPYC, Intel Xeon)."]}